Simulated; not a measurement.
{"formula": "LiMnPO4", "space_group": "Pnma", "property": "relaxed structure and ground state", "method": {"name": "LDA", "program": "dft", "in_general": "The crystal is relaxed with density functional theory in a plane-wave PAW code, using LDA, the local density approximation, with spin. DFT starts from a learned potential's guess (PET-MAD or PET-OMat) where that lies near the starting structure, and from the starting structure too where the guess goes far. A few collinear magnetic orders are tried wherever a moment survives, and the relaxation keeps the starting symmetry unless such an order lowers it. All this is at 0 K, for perfectly ordered crystals, without zero-point energy, spin–orbit coupling, a Hubbard U or long-range dispersion forces.", "caveats": ["Its PAW files were made for PBE, and in tests two programs' LDA formation energies typically differed by 0.01 eV per atom, and by 0.02 in oxides."]}, "structure": {"cell": {"a": 10.209, "b": 5.969, "c": 4.651}, "sites": [["Li", "4a", 0, 0, 0], ["Mn", "4c", 0.2202, 0.25, 0.4763], ["P", "4c", 0.4082, 0.25, 0.9149], ["O", "4c", 0.0471, 0.25, 0.7142], ["O", "4c", 0.4065, 0.25, 0.2421], ["O", "8d", 0.1636, 0.5449, 0.2813]], "relaxed_in": "LDA", "starting_structure": "a measured one from the Crystallography Open Database", "before_relaxation": {"space_group": "Pnma", "cell": {"a": 10.46, "b": 6.1, "c": 4.744}, "sites": [["Li", "4a", 0, 0, 0], ["Mn", "4c", 0.2183, 0.25, 0.4719], ["P", "4c", 0.4077, 0.25, 0.9081], ["O", "4c", 0.0439, 0.25, 0.7073], ["O", "4c", 0.4032, 0.25, 0.2336], ["O", "8d", 0.1609, 0.5492, 0.2781]]}}, "values": {"volume_Å3_per_atom": 10.12, "density_g_per_cm3": 3.68, "formation_energy_eV_per_atom": -2.295, "band_gap_eV": 1.85, "least_direct_gap_eV": 1.89, "magnetic_order": "antiferromagnetic", "net_spin_moment_μB_per_formula_unit": 0.0, "largest_atomic_spin_moment_μB": 3.98}, "measured": ["Measured at an unlisted temperature: a = 10.460 Å, b = 6.100 Å and c = 4.744 Å (Geller and Durand, Acta Crystallographica, 1960; COD 9011037). The relaxed volume is 6.4% smaller. In the measured cell, the relaxed fractional coordinates put every atom within 0.06 Å of its measured place."], "notes_on_the_results": {"notes": ["Relaxed LiMnPO₄: space group Pnma, 28 atoms in the primitive cell, 10.12 Å³ per atom, 3.68 g/cm³", "Neighbours: Li has 6 O (2 at 2.06 and 4 at 2.14 Å) [LiO₆ octahedron, angles 72 to 108°]. Mn has 6 O at 2.06 to 2.22 Å [MnO₆ octahedron, angles 67 to 117°]. P has 4 O (1 at 1.52, 1 at 1.54 and 2 at 1.56 Å). O1 has 1 P at 1.54 Å, 2 Li at 2.06 Å and 1 Mn at 2.09 Å. O2 has 1 P at 1.52 Å, 2 Li at 2.14 Å and 1 Mn at 2.19 Å. O3 has 1 P at 1.56 Å, 2 Mn at 2.06 and 2.22 Å and 1 Li at 2.14 Å. The shortest Li–Li distance is 2.98 Å, Li–Mn 3.22 Å and Mn–Mn 3.83 Å.", "Formation energy: −2.295 eV per atom, from bcc Li (space group Im-3m), α-Mn (space group I-43m), black P (space group Cmce; measured enthalpies usually start from red P or else from white P, which lies higher) and O₂ molecules.", "Magnetism: antiferromagnetic, with no net moment. Spins are opposed in all of the Mn–Mn pairs at 3.83 Å and in none at 4.65 Å. The spins form alternating (010) layers, 3.0 Å apart. The moments within atomic spheres, whose radii are about 0.4 of each atom's shortest bond and so grow with it, are Mn ±3.98, O1 ±0.03 μB.", "This is the lowest state found from 13 collinear starts. On the structure relaxed from parallel spins, rougher runs with fewer k-points give the states these energies in meV per Mn, by the share of Mn–Mn pairs that are opposed: this order (all at 3.84 Å, none at 4.65 Å and all at 5.41 Å), −58; all at 3.84 Å, none at 4.65 Å and none at 5.41 Å, −52; half at 3.84 Å, none at 4.65 Å and half at 5.41 Å, −36; half at 3.84 Å, all at 4.65 Å and half at 5.41 Å, −36; parallel, 0. With each relaxed and with the full k-points, this state lies 61 meV per Mn below parallel spins. The list leaves out further states, from −35 up.", "Band gap (LDA): 1.85 eV, indirect, from the zone-boundary point k = (0, 0.5, 0) to Γ. The least direct gap is 1.89 eV, at the zone-boundary point k = (0, 0.5, 0). Here k is in the reciprocal axes of the conventional cell."]}, "run_times": {"this_calculation": ["The learned potential PET-OMat, first guess at the structure, which DFT may not use (28 atoms): 9 s on 4 vCPUs (AMD EPYC).", "LDA single point, 14 runs (spin-polarised): from 11 s (28 atoms, 24 k-points, light settings) to 26 s (56 atoms, 12 k-points, light settings) on 4 vCPUs (AMD EPYC), summing to 3.6 min.", "LDA single point, 6 runs (spin-polarised): from 7 s to 26 s (both of those: 56 atoms, 15 k-points, light settings) on 16 vCPUs, summing to 91 s.", "LDA relaxation, 2 runs (28 atoms, 36 k-points, spin-polarised): 10 s (6 steps) and 10 s (7 steps) on 16 vCPUs (AMD EPYC).", "LDA single point with band energies, 3 runs (28 atoms, 140 k-points, spin-polarised): from 15 s (bands at 7 k-points) to 31 s (bands at 72 k-points) on 16 vCPUs (AMD EPYC), summing to 66 s.", "Together these used 62 vCPU-minutes."]}}